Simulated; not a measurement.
{"formula": "Co8Pt3", "space_group": "C2/m", "property": "magnetocrystalline anisotropy and orbital moments", "method": {"name": "r²SCAN with spin–orbit coupling, in the projected form, by second variation, summed by tetrahedra, without the spins' canting", "program": "dft", "known_error": "On 20 ferromagnetic metals in our tests, given their measured structures and orders, it had the measured easy direction for 16 and the anisotropy constant within a factor of two for 10, but another order can reverse its sign. r²SCAN has no unique form for spins that can tilt. On 60 random magnets with small cells, in the DFT code but with smearing, older PAW data and coarser k-meshes, the spin–orbit part in its multicollinear form, which we trust less, differed from the projected form's by a median of 21%, and had the other sign for 6."}, "notes": ["The anisotropy field is 2K/M, the magnetic hardness is √(K/μ₀M²), and the bound on the energy product is for a coercivity as large as that field.", "With so heavy an element, second variation can be a third off a self-consistent result.", "The anisotropy is for 0 K, and includes the dipolar energy. We haven't tested the orbital moments against measurements.", "An element's sites are numbered as they come in the structure.", "The remaining notes are on the crystal's structure and ground state.", "r²SCAN puts the magnetic metals Cr, Fe and Co too low in energy beside many of their compounds, so one that has been made can seem unstable, most of all where that element is among its competing phases.", "r²SCAN can give a metal moments that are too large, or that the real one lacks, and can choose the wrong order."], "values": {"anisotropy_constant_MJ_per_m3": 1.96, "anisotropy_energy_meV_per_magnetic_atom": 0.21, "easy_axis": "[1 0 −0.04]", "hard_axis": "[0.36 0 1]", "direction_is_clear_of_the_k_point_error": true, "anisotropy_field_T": 3.5, "magnetic_hardness_parameter": 1.1, "bound_on_the_energy_product_kJ_per_m3": 403, "spin_magnetisation_T": 1.42, "orbital_moments_μB": {"spins along [1 0 −0.04]": {"Co1": 0.081, "Co2": 0.08, "Co3": 0.084, "Co4": 0.061, "Pt1": 0.085, "Pt2": 0.081}, "spins along b": {"Co1": 0.072, "Co2": 0.075, "Co3": 0.082, "Co4": 0.078, "Pt1": 0.098, "Pt2": 0.092}}}, "structure": {"cell": {"a": 8.157, "b": 3.668, "c": 9.324, "beta": 105.6}, "sites": [["Co", "4i", 0.1828, 0, 0.2718], ["Co", "4i", 0.2728, 0, 0.9107], ["Co", "4i", 0.3563, 0, 0.5462], ["Co", "4i", 0.4542, 0, 0.1807], ["Pt", "2a", 0, 0, 0], ["Pt", "4i", 0.0915, 0, 0.6413]], "relaxed_in": "r²SCAN", "starting_structure": "a calculated one from the Alexandria database"}, "ground_state": {"method": "r²SCAN", "program": "dft", "energy_above_hull_meV_per_atom": 54, "magnetic_order": "ferromagnetic"}, "notes_on_the_results": {"notes": ["Spin–orbit coupling is added to the collinear state by second variation. In r²SCAN the spin moments within atomic spheres are Co1 2.06, Co2 2.10, Co3 2.07, Co4 1.98, Pt1 0.35, Pt2 0.36 μB. The magnetic atoms are taken to be those of Co1, Co2, Co3 and Co4.", "The easiest direction is [1 0 −0.04]. Spins along b cost 0.206 meV per magnetic atom more, and along [0.36 0 1], the hardest, 0.213. The barrier between the first two is K = 1.96 MJ/m³, to within about 0.14 from the k-points and how they are summed.", "In meV per magnetic atom, the energy along b less that along [1 0 −0.04] is made of +0.180 from spin–orbit coupling in second variation with smearing, +0.028 from removing the smearing and −0.002 from the dipolar fields between the atoms (without a sample's shape). Half the change in each element's spin–orbit energy is Co −0.050, Pt +0.229. That splits what two elements cause together equally between them, and would add up to the first part if second order were exact.", "Orbital moments are means over a site's atoms, projected on orthogonalised (Löwdin) atomic orbitals, in second variation, and positive where parallel to the atom's spin.", "The dipolar part is summed over the spin density of the run without spin–orbit coupling. It leaves out each atom's field on itself, taking an atom to be all the points that lie nearest to it.", "In its projected form, r²SCAN sees the spin density only along the direction that is being tested, so a tilt of the spins away from that direction has no exchange field. Symmetry lets the spins cant when they lie along some of these directions. The projected form leaves out the energy of that canting, which can exceed the whole anisotropy, and reverse its sign.", "The finest k-mesh has 8,100 points. The directions' energies are summed on it by tetrahedra, which have no smearing but converge more slowly with the k-mesh. The density, the spin and orbital moments and the elements' shares have a Gaussian smearing of 0.1 eV. The PAW data and the cutoff, of 627 eV, are the defaults of the DFT code."]}, "run_times": {"this_property": ["r²SCAN single point (11 atoms, 300 k-points, spin-polarised): 36 s on 8 vCPUs (Intel Xeon).", "NumPy and SciPy, dipolar sum over the spin density: 4 s on 8 vCPUs (Intel Xeon).", "r²SCAN single point with force-theorem magnetic anisotropy, continued from the converged state, 2 runs (11 atoms, 300 k-points, spin-polarised): 6.9 min (2,400-point k-mesh for the non-self-consistent bands) and 22 min (8,100-point k-mesh for the non-self-consistent bands) on 8 vCPUs (Intel Xeon).", "Together these used 3.9 vCPU-hours."]}}